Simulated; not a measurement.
{"formula": "CaMgNi2Ge2", "space_group": "P-3m1", "property": "Bader charges", "method": {"name": "r²SCAN, with Bader's analysis of the density", "program": "our DFT code", "known_error": "In our tests on over 100 crystals, our DFT code's and VASP's mean charges of an element differed by 0.01 e in the median, and by about 0.3 e at most, in perchlorates, where our DFT code's match a calculation with all the electrons."}, "notes": ["A Bader charge is not an oxidation state: in a salt it's usually smaller, and in an alloy it also counts how the atoms share the space.", "Our own script averages the atoms' charges, and gives any maximum of the density on a bond between two like atoms of a non-metal or metalloid to those atoms.", "Electrons between the atoms, as in an electride, count as an atom's unless the density has a maximum there."], "values": {"mean_charges_e": {"Ca": 1.41, "Mg": 1.61, "Ni": -0.67, "Ge": -0.84}, "mean_basin_volumes_Å3": {"Ca": 14.3, "Mg": 5.2, "Ni": 17.2, "Ge": 24.0}}, "structure": {"cell": {"a": 4.136, "c": 6.885}, "sites": [["Ca", "1a", 0, 0, 0], ["Mg", "1b", 0, 0, 0.5], ["Ni", "2d", "1/3", "2/3", 0.3511], ["Ge", "2d", "1/3", "2/3", 0.7111]], "relaxed_in": "r²SCAN", "starting_structure": "a calculated one from the Alexandria database"}, "ground_state": {"method": "r²SCAN", "program": "our DFT code", "energy_above_hull_meV_per_atom": 19, "magnetic_order": "none"}, "run_times": {"this_property": ["Our DFT code, r²SCAN single point with Bader charges (6 atoms, 1,029 k-points): 21 s on 4 vCPUs (AMD EPYC)."]}}